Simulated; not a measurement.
{"formula": "MgMnNi2C", "space_group": "P4/mmm", "property": "electric field gradients and quadrupole couplings", "method": {"name": "r²SCAN", "program": "our DFT code", "known_error": "In our tests on 74 crystals, none a known magnet or with a U, 83 quadrupole couplings lay typically 10% from the measured ones, but small ones can be far off, and in four salts with nearly degenerate d orbitals Fe's Mössbauer splittings were mostly 1.6 to 3 times too large."}, "notes": ["The gradients are for atoms at rest. Vzz is the tensor's principal value of largest size. A coupling is the size of eQVzz/h, for the isotope's tabulated quadrupole moment Q (Stone, IAEA, INDC(NDS)-0833, 2021).", "The gradient at Ni is less sure than the known error says. In our repeats of gradients over 0.3 × 10²¹ V/m² that passed our other checks, our DFT code's and VASP's sizes differed by over a quarter at 17 of 48 sites of Ni and 12 of 44 of Ir, against 4% of all others.", "The gradients are those of the magnetic state, whose order, uneven filling of the orbitals or slight distortion can give a site a gradient or an asymmetry that the structure's symmetry forbids. Where it makes a site's atoms differ, the largest is given. An NQR line leaves out the hyperfine field of that order, which would split it.", "The remaining notes are on the crystal's structure and ground state.", "r²SCAN can give a metal moments that are too large, or that the real one lacks, and can choose the wrong order."], "caution": "Some of these results are doubtful; see the notes after them.", "values": {"sites": {"Mg": {"Vzz_1e21_V_per_m2": 0.16, "asymmetry": 0.0, "isotope": "25Mg", "quadrupole_coupling_size_MHz": 0.766, "highest_NQR_line_MHz": 0.23}, "Mn": {"Vzz_1e21_V_per_m2": -15.0, "asymmetry": 0.0, "Vzz_axis": "along c (towards a neighbouring C)", "isotope": "55Mn", "quadrupole_coupling_size_MHz": 120, "highest_NQR_line_MHz": 36.0}, "Ni": {"Vzz_1e21_V_per_m2": -1.96, "asymmetry": 0.66, "isotope": "61Ni", "quadrupole_coupling_size_MHz": 7.68, "highest_NQR_line_MHz": 4.11}, "C": {"Vzz_1e21_V_per_m2": -1.34, "asymmetry": 0.0}}}, "structure": {"cell": {"a": 3.862, "c": 3.829}, "sites": [["Mg", "1a", 0, 0, 0], ["Mn", "1c", 0.5, 0.5, 0], ["Ni", "2e", 0, 0.5, 0.5], ["C", "1d", 0.5, 0.5, 0.5]], "relaxed_in": "r²SCAN", "starting_structure": "a calculated one from the Alexandria database"}, "ground_state": {"method": "r²SCAN", "program": "our DFT code", "energy_above_hull_meV_per_atom": 80, "magnetic_order": "antiferromagnetic"}, "notes_on_the_results": {"notes": ["By Löwdin's projections, Mn's d orbitals hold 5.76 electrons, and dxy + dx²−y² − (dxz + dyz)/2 − dz² is −0.17, with z along the axis of Vzz. These counts move charge from anions to cations, so they compare only between sites with like neighbours, and to about 0.03 electron. A positive imbalance makes Vzz more positive, but uneven p orbitals, which aren't counted, often outweigh it.", "At Mg, Ni and C, a coarser mesh of k-points may change the gradient by up to a quarter, or by 0.04 × 10²¹ V/m² where it is small."]}, "run_times": {"this_property": ["Our DFT code, r²SCAN single point with electric field gradients, 2 runs (10 atoms, spin-polarised): 23 s (1,620 k-points) and 38 s (3,388 k-points) on 16 vCPUs (AMD EPYC).", "Our DFT code, r²SCAN single point (10 atoms, 784 k-points, spin-polarised): 44 s on 4 vCPUs (AMD EPYC).", "Together these used 19 vCPU-minutes."]}}